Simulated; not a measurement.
{"material": "amorphous SiO₂/largely crystalline HfO₂ with an oxide layer of 75% Nb and 25% Li", "family": "dipole layers between amorphous silica and largely crystalline hafnia", "design": {"dopant": "Li", "codopant": "Nb", "share": 75}, "added_cations_1e14_per_cm2": {"Li": 1.81, "Nb": 5.44}, "method": "Learned potentials made this structure. NEP89 quenched the two films, and PET-MAD relaxed them, and then, with every mass set to 25 u, melted the middle of the stack at 5000 K, held it at 3200 K for 4.5 ps, cooled it to 1400 K in 9 ps and then to 100 K, and relaxed it. r²SCAN at 500 eV (PAW, Γ point, dipole correction) then relaxed it for up to 12 steps, towards 0.12 eV/Å. Atoms tagged 0 stayed where the potentials put them, and those tagged 2 moved as one body. The undoped stacks' and crystalline oxides' values were calculated beforehand in the DFT code, with the same PAW files. A threshold shift is the vacuum step of a blank, which is the same stack with a layer of HfO₂, less this stack's.", "check_against_measurements": "This method missed its check: for six elements, differences between mean shifts were 0.32 V off, where 0.25 was allowed and predicting no change gives 0.44. That supports a large change's direction, and not its size. The other quantities are unchecked. No measured shift was compared for Li. No measured shift was compared for Nb.", "limits": "There is no silicon channel, gate metal or fixed charge, and the layer was put at the interface by hand. The potentials have no explicit long-range electrostatics. PET-MAD's energies favour large dipoles more than r²SCAN's do, so it probably exaggerates differences between layers. The slab's free faces can set its gap. The melt's height is fixed by an assumed volume for each oxide, which the added thickness mostly repeats.", "note": "This is one small glass. Its step scatters from glass to glass by 0.6 to 1.2 V, depending on the layer, so only the mean of many is a prediction. A state's shares are as the DFT code divides it among the atoms, and another division would give other shares.", "zero_of_the_shifts": "The blank only adds HfO₂ to HfO₂, which should shift nothing, yet its vacuum step lies 0.26 ± 0.05 V from that of the stack with no layer, for an unknown cause. So the zero of these shifts is unsure by about that much, and those from the blank were mostly more negative than the measured ones.", "threshold_shift_of_all_cells_V": {"mean": -0.38, "standard_error": 0.066, "cells": 128, "mean_from_the_stack_with_no_layer": -0.116}, "r2SCAN": {"vacuum_step_hafnia_less_silica_eV": -1.676, "slab_gap_eV": 3.156, "highest_filled_state_shares": {"O": 0.96, "Si": 0.01, "Hf": 0.01, "Nb": 0.02, "Li": 0.0}, "lowest_empty_state_shares": {"O": 0.33, "Si": 0.02, "Hf": 0.01, "Nb": 0.64, "Li": 0.0}, "threshold_shift_V": 0.031, "largest_force_left_eV_per_angstrom": 1.395, "dopants": {"Li": {"effective_coordination_number": 3.74, "oxygen_bond_angstrom": 1.996, "share_of_its_oxygens_on_Si": 0.12, "share_of_its_oxygens_on_Hf": 0.75}, "Nb": {"effective_coordination_number": 4.5, "oxygen_bond_angstrom": 1.92, "share_of_its_oxygens_on_Si": 0.16, "share_of_its_oxygens_on_Hf": 0.68}}, "Si_O_Si_bridges": 45, "oxygens_on_one_Si": 6, "O_O_bonds": 0}, "structure_from_the_learned_potentials": {"cell_angstrom": [10.5, 10.5, 29.0], "elements": "O O O O O O Si Si Si O O O Si O Si Si Si Si O O O O O Si O O O Si O O Si O O O Si O O O Si O O Si O O O O O Si Si O Si O O O O O Si O O Si O Si O Si Si Si O O Si O O O O Hf Hf O Hf Hf O O Hf O O O Hf O O O O O O O Hf O Hf O O O O O Hf Hf O O O Hf Hf Hf O Hf O Hf O O O Hf O Hf O O O O O Hf O O O O O Hf O O Hf O Hf O O O Hf O O Hf Hf O O O Nb O Nb O Li Nb O O Nb O O O O Nb O O O Li O Nb O O", "tags": "110011000000110100011000011101011011011011000001000010111000010101010111122221121222212121222121212221222112111121121212212111122212111111112212111111111111111111111111", "positions_angstrom": [[10.267, 5.799, 12.507], [2.302, 6.98, 12.764], [2.245, 6.961, 5.912], [9.739, 0.756, 5.125], [0.914, 1.48, 11.068], [7.115, 10.118, 10.27], [4.377, 3.445, 6.693], [8.325, 4.834, 6.474], [2.793, 5.748, 6.84], [3.972, 4.904, 6.061], [1.731, 2.239, 8.764], [9.006, 8.667, 5.453], [5.06, 8.115, 13.649], [4.693, 9.267, 12.547], [6.05, 4.673, 8.702], [8.082, 0.254, 11.478], [5.438, 9.182, 6.53], [8.047, 7.608, 6.25], [8.058, 1.578, 6.896], [3.086, 2.903, 11.136], [3.886, 8.131, 10.261], [2.16, 9.079, 7.663], [0.265, 2.458, 6.702], [9.608, 6.411, 8.485], [4.755, 3.789, 8.254], [6.938, 3.827, 9.725], [3.632, 4.613, 13.065], [0.757, 10.399, 11.053], [3.973, 8.956, 5.854], [8.447, 4.21, 11.72], [6.451, 1.424, 6.774], [7.845, 1.829, 11.241], [3.455, 5.717, 10.74], [10.213, 9.863, 7.333], [9.823, 4.918, 11.213], [0.576, 3.978, 10.665], [1.187, 9.284, 5.255], [5.596, 6.114, 9.317], [4.101, 3.16, 12.425], [9.506, 5.06, 7.586], [9.471, 5.989, 10.029], [3.546, 6.04, 12.326], [5.422, 9.258, 8.173], [1.712, 4.614, 7.312], [3.032, 2.526, 6.58], [6.487, 8.022, 6.123], [5.645, 2.652, 6.062], [4.079, 6.671, 9.577], [9.346, 2.083, 6.036], [3.34, 6.514, 8.153], [2.411, 8.58, 6.127], [6.914, 4.845, 7.321], [7.805, 10.443, 13.069], [8.411, 7.38, 7.859], [0.641, 9.548, 9.72], [9.68, 10.275, 11.536], [1.639, 2.733, 10.377], [0.404, 7.352, 8.256], [8.251, 6.157, 5.537], [1.647, 2.975, 7.334], [6.047, 0.08, 5.97], [3.774, 9.461, 11.21], [5.942, 1.275, 8.307], [7.178, 3.298, 11.231], [10.173, 9.781, 5.712], [5.791, 10.44, 9.278], [8.738, 3.546, 5.552], [4.513, 0.105, 10.295], [0.667, 8.96, 8.276], [5.694, 3.297, 11.942], [2.212, 9.825, 11.638], [3.949, 2.246, 13.723], [5.463, 9.331, 20.168], [1.968, 4.384, 22.342], [8.965, 4.378, 22.348], [0.216, 0.243, 22.05], [0.221, 6.968, 23.444], [7.159, 7.865, 19.855], [5.612, 9.718, 16.548], [7.219, 5.493, 22.063], [8.97, 0.02, 18.511], [7.219, 0.244, 22.057], [5.47, 5.824, 23.875], [0.2, 2.964, 21.859], [3.717, 1.715, 23.443], [7.317, 9.085, 18.239], [1.966, 0.575, 23.86], [3.388, 4.144, 18.385], [5.465, 3.012, 23.828], [3.643, 9.422, 18.308], [1.976, 8.268, 23.806], [3.735, 8.217, 21.855], [0.212, 1.716, 23.442], [8.951, 9.298, 20.228], [3.726, 6.97, 23.443], [0.451, 4.121, 18.302], [8.972, 8.265, 23.82], [7.263, 1.316, 18.173], [1.972, 5.828, 23.866], [1.959, 3.014, 23.809], [5.471, 9.63, 22.339], [0.214, 8.056, 19.715], [8.968, 0.57, 23.868], [3.72, 0.244, 22.049], [5.476, 8.266, 23.818], [7.201, 2.803, 19.661], [5.551, 0.182, 18.495], [5.471, 4.379, 22.351], [5.889, 1.974, 15.728], [3.749, 2.609, 19.692], [1.895, 4.119, 20.312], [5.123, 5.218, 17.998], [5.462, 0.569, 23.866], [5.513, 1.528, 20.074], [1.952, 9.192, 20.261], [7.215, 1.716, 23.45], [1.96, 1.618, 19.689], [8.967, 9.629, 22.341], [3.091, 0.469, 15.726], [8.974, 5.822, 23.872], [3.725, 2.965, 21.862], [1.964, 6.727, 20.209], [3.723, 5.492, 22.058], [3.742, 9.304, 16.286], [8.373, 6.836, 16.771], [5.497, 4.068, 19.953], [7.14, 4.197, 17.865], [8.958, 3.013, 23.826], [7.213, 2.963, 21.865], [1.969, 9.634, 22.335], [8.778, 6.759, 19.545], [0.217, 5.49, 22.057], [3.691, 7.994, 19.745], [0.156, 9.444, 18.311], [0.256, 2.658, 19.737], [9.068, 1.492, 19.941], [10.321, 1.546, 17.718], [6.502, 8.124, 14.442], [3.862, 2.345, 15.762], [4.237, 1.649, 17.895], [0.215, 8.215, 21.858], [7.223, 6.97, 23.45], [9.186, 5.3, 18.076], [7.225, 8.214, 21.86], [5.506, 6.785, 19.588], [8.515, 9.72, 16.062], [0.01, 2.413, 16.075], [0.79, 6.366, 15.188], [7.271, 3.18, 15.905], [3.369, 6.604, 18.131], [1.883, 10.428, 18.833], [7.059, 8.069, 16.338], [0.232, 0.848, 14.83], [8.602, 1.873, 15.192], [0.59, 7.075, 13.648], [10.156, 8.759, 13.91], [4.963, 6.704, 12.819], [9.308, 3.929, 16.404], [5.755, 6.918, 16.904], [9.16, 10.379, 14.482], [8.904, 4.089, 19.952], [7.033, 4.363, 14.646], [4.776, 4.274, 16.259], [5.298, 5.123, 14.579], [0.41, 6.559, 18.217], [1.923, 5.436, 18.821], [1.754, 2.955, 15.896], [3.897, 8.07, 14.767]]}, "structure_after_r2SCAN": {"cell_angstrom": [10.5, 10.5, 29.0], "elements": "O O O O O O Si Si Si O O O Si O Si Si Si Si O O O O O Si O O O Si O O Si O O O Si O O O Si O O Si O O O O O Si Si O Si O O O O O Si O O Si O Si O Si Si Si O O Si O O O O Hf Hf O Hf Hf O O Hf O O O Hf O O O O O O O Hf O Hf O O O O O Hf Hf O O O Hf Hf Hf O Hf O Hf O O O Hf O Hf O O O O O Hf O O O O O Hf O O Hf O Hf O O O Hf O O Hf Hf O O O Nb O Nb O Li Nb O O Nb O O O O Nb O O O Li O Nb O O", "tags": "110011000000110100011000011101011011011011000001000010111000010101010111122221121222212121222121212221222112111121121212212111122212111111112212111111111111111111111111", "positions_angstrom": [[10.356, 5.492, 12.611], [2.302, 6.882, 12.459], [2.245, 6.961, 5.912], [9.739, 0.756, 5.125], [0.912, 1.439, 11.067], [7.171, 10.077, 10.086], [4.377, 3.445, 6.693], [8.325, 4.834, 6.474], [2.793, 5.748, 6.84], [3.972, 4.904, 6.061], [1.731, 2.239, 8.764], [9.006, 8.667, 5.453], [5.188, 7.677, 13.25], [4.638, 9.058, 12.545], [6.05, 4.673, 8.702], [8.035, 0.15, 11.361], [5.438, 9.182, 6.53], [8.047, 7.608, 6.25], [8.058, 1.578, 6.896], [3.049, 2.9, 10.964], [3.813, 8.078, 10.209], [2.16, 9.079, 7.663], [0.265, 2.458, 6.702], [9.608, 6.411, 8.485], [4.755, 3.789, 8.254], [6.965, 3.787, 9.676], [3.645, 4.506, 12.951], [0.739, 10.364, 11.075], [3.973, 8.956, 5.854], [8.404, 4.144, 11.687], [6.451, 1.424, 6.774], [7.791, 1.739, 11.279], [3.314, 5.544, 10.524], [10.213, 9.863, 7.333], [9.792, 4.84, 11.199], [0.497, 3.903, 10.588], [1.187, 9.284, 5.255], [5.6, 6.101, 9.325], [4.048, 3.042, 12.24], [9.506, 5.06, 7.586], [9.499, 5.993, 10.058], [3.543, 5.874, 12.085], [5.422, 9.258, 8.173], [1.712, 4.614, 7.312], [3.032, 2.526, 6.58], [6.487, 8.022, 6.123], [5.645, 2.652, 6.062], [4.066, 6.618, 9.556], [9.346, 2.083, 6.036], [3.34, 6.514, 8.153], [2.411, 8.58, 6.127], [6.914, 4.845, 7.321], [7.54, 10.029, 12.79], [8.411, 7.38, 7.859], [0.57, 9.531, 9.732], [9.648, 10.291, 11.579], [1.579, 2.695, 10.335], [0.404, 7.352, 8.256], [8.251, 6.157, 5.537], [1.647, 2.975, 7.334], [6.047, 0.08, 5.97], [3.756, 9.371, 11.198], [5.942, 1.275, 8.307], [7.143, 3.219, 11.179], [10.173, 9.781, 5.712], [5.781, 10.43, 9.251], [8.738, 3.546, 5.552], [4.556, 0.03, 10.34], [0.667, 8.96, 8.276], [5.616, 3.173, 11.768], [2.2, 9.769, 11.62], [3.73, 1.962, 13.36], [5.051, 8.386, 19.619], [1.573, 3.408, 21.816], [8.57, 3.401, 21.822], [-0.179, -0.734, 21.524], [-0.174, 5.991, 22.917], [6.803, 6.95, 19.348], [5.168, 8.712, 16.107], [6.824, 4.516, 21.537], [8.6, -0.897, 17.942], [6.824, -0.733, 21.531], [5.075, 4.847, 23.348], [-0.195, 1.988, 21.333], [3.322, 0.738, 22.917], [6.952, 8.177, 17.743], [1.571, -0.402, 23.334], [3.053, 3.204, 17.911], [5.07, 2.035, 23.302], [3.188, 8.48, 17.735], [1.581, 7.291, 23.28], [3.34, 7.24, 21.329], [-0.183, 0.739, 22.916], [8.559, 8.36, 19.699], [3.331, 5.993, 22.916], [0.103, 3.136, 17.708], [8.576, 7.288, 23.294], [6.854, 0.377, 17.654], [1.577, 4.851, 23.34], [1.564, 2.038, 23.283], [5.076, 8.653, 21.812], [-0.175, 7.124, 19.191], [8.572, -0.407, 23.342], [3.325, -0.733, 21.522], [5.081, 7.289, 23.292], [6.85, 1.792, 19.175], [5.142, -0.786, 17.922], [5.076, 3.402, 21.825], [5.598, 1.042, 15.131], [3.36, 1.63, 19.178], [1.465, 3.181, 19.772], [4.811, 4.298, 17.687], [5.067, -0.407, 23.34], [5.121, 0.586, 19.546], [1.568, 8.243, 19.738], [6.82, 0.739, 22.924], [1.577, 0.667, 19.183], [8.572, 8.652, 21.815], [2.891, -0.483, 15.015], [8.579, 4.846, 23.346], [3.33, 1.988, 21.336], [1.61, 5.777, 19.69], [3.328, 4.515, 21.532], [3.238, 8.276, 15.705], [8.162, 6.05, 16.324], [5.129, 3.131, 19.488], [6.851, 3.298, 17.465], [8.563, 2.036, 23.3], [6.818, 1.986, 21.339], [1.574, 8.657, 21.809], [8.402, 5.833, 19.063], [-0.178, 4.514, 21.531], [3.301, 7.087, 19.203], [-0.214, 8.52, 17.811], [-0.146, 1.702, 19.217], [8.644, 0.553, 19.442], [9.936, 0.69, 17.278], [6.639, 7.571, 13.992], [3.589, 1.402, 15.296], [3.836, 0.696, 17.364], [-0.18, 7.238, 21.331], [6.828, 5.993, 22.924], [8.838, 4.381, 17.614], [6.83, 7.237, 21.334], [5.153, 5.855, 19.122], [8.292, 9.012, 15.756], [-0.255, 1.79, 15.756], [1.436, 6.949, 15.178], [6.769, 2.44, 15.493], [3.057, 5.642, 17.644], [1.492, 9.471, 18.313], [6.799, 7.207, 15.918], [-0.027, 0.312, 14.493], [8.27, 1.135, 14.931], [0.71, 6.96, 13.483], [10.06, 8.401, 13.469], [5.051, 6.536, 12.081], [8.958, 3.278, 15.848], [5.579, 5.899, 16.397], [8.834, 9.882, 14.209], [8.596, 3.137, 19.47], [6.641, 3.633, 14.236], [4.674, 3.263, 15.947], [4.951, 4.647, 14.622], [0.057, 5.604, 17.73], [1.579, 4.492, 18.311], [1.529, 2.193, 15.537], [4.12, 7.101, 14.338]]}, "run_times": ["melt and quench of 2 cells with the learned potential PET-MAD, 64 runs (168 atoms): 2,368 to 6,025 s each on 4 vCPUs (AMD EPYC, Intel Xeon).", "r²SCAN relaxation, 128 runs (168 atoms): 86 to 1,017 s each on 16 vCPUs (AMD EPYC, Intel Xeon).", "HSE06 single point, 4 runs (168 atoms): 381 to 480 s each on 16 vCPUs (AMD EPYC)."]}